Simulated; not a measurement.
{"formula": "AlTaO4", "space_group": "Pbcn", "property": "point defect", "of": {"defect": "interstitial H"}, "method": {"name": "HSE06 supercell at one k-point, with the atoms held where r²SCAN left them after a search in PBEsol, and corrected for its size", "program": "VASP 6.6.1, with our DFT code for the band gap and the permittivities, and pydefect 0.10.1 for the correction", "known_error": "This sort of defect wasn't checked systematically, but donors' levels deeper than 0.1 eV were 0.3 eV from measured ones on average, and anion vacancies' 0.5 eV."}, "notes": ["Charges from +1 to −1 were calculated, in a supercell of 96 atoms whose images lie 9.5 Å apart. There, at one mean-value k-point, away from Γ, VASP relaxed twelve defect structures with PBEsol, and then, with r²SCAN, the best at each charge that the defect held. A relaxation stops, often at its first step in the second functional, once it is predicted to gain under 4 meV more in the first or 8 meV in the second, and that gain is counted. One that runs out of steps may have up to 50 meV left. The size correction (after Kumagai and Oba) uses a static permittivity of 17 to 46 by axis.", "Only its likeliest places were calculated, so a lower one may have been missed. Only the nearest neighbours are listed, so longer bonds may be left out.", "In such a compound of Ta, HSE06's gap may be too wide as well as too narrow, and the levels' depths err with it.", "The remaining notes are on the crystal's structure and ground state.", "In a wide-gap oxide of Ti, V, Nb, Ta, Mo or W, the gap in r²SCAN is typically 0 to 15% below the measured edge of absorption, by our tests."], "caution": "Some of these results are doubtful; see the notes after them.", "values": {"host_band_gap_eV": 4.96, "stable_charges": [1, 0], "further_charges_may_be_stable": true, "transition_levels": [{"charges": "+1/0", "above_valence_band_eV": null, "below_conduction_band_eV": null}]}, "structure": {"cell": {"a": 4.473, "b": 11.286, "c": 4.759}, "sites": [["Al", "4c", 0, 0.0651, 0.25], ["Ta", "4c", 0, 0.3319, 0.25], ["O", "8d", 0.2261, 0.1873, 0.081], ["O", "8d", 0.2329, 0.0573, 0.5771]], "relaxed_in": "r²SCAN", "starting_structure": "a measured one from the Crystallography Open Database"}, "ground_state": {"method": "r²SCAN", "program": "our DFT code", "energy_above_hull_meV_per_atom": 0, "magnetic_order": "none"}, "notes_on_the_results": {"notes": ["VASP then ran HSE06 on three of the defect's structures and on the perfect cell, with the atoms held. Those are the states that were stable in r²SCAN or might become so, and the hybrid hasn't tested any other charge. The valence-band top is the perfect cell's highest level, moved by r²SCAN's step from its k-point to the true top, and the gap of 5.0 eV is HSE06's by our DFT code. These values leave out spin–orbit coupling, which narrows the ground state's gap by 0.02 eV.", "As the Fermi level rises through the gap, the defect's charge goes from +1 to 0. (+1/0) isn't settled: at a charge of 0, the study in r²SCAN, with self-interaction taken out, traps its electron, and the hybrid binds it less than that study does, and by under 0.6 eV if at all, on a structure from that study. Whatever that state's energy, the charges +1 and −1 cross 4.92 eV above the valence-band top and 0.04 eV below the conduction-band bottom, so the donor level is at least that deep. It isn't known whether the defect can turn negative.", "Counting from the valence-band top, the study from r²SCAN's energies, in the same gap, has (+1/0) at 4.46 eV. That study's energy at a charge of 0 isn't plain r²SCAN's, whose self-interaction tends to spread a carrier. The trapped electron's energy is taken from its orbital, as calculated in the same structure without that carrier.", "At a charge of +1, it has 1 O at 1.03 Å.", "With self-interaction taken out, the study in r²SCAN traps an electron 0.50 eV from the conduction-band bottom, at a charge of 0. Methods can differ by half an eV or more on such a carrier, even on one structure.", "These further numbers aren't settled. A state at a charge of 0 isn't counted, since a carrier is bound less than in r²SCAN with its self-interaction taken out. If it is counted, then by HSE06's own states, at +1, 0 and −1, (+1/0) lies 0.15 eV below the conduction-band bottom.", "No starting structure put a second electron into the first one's distortion, so a state with two may lie lower than any here, which would deepen its level or add one."]}, "run_times": {"this_property": ["Our DFT code, r²SCAN single point (24 atoms, 40 k-points): 12 s on 4 vCPUs (Intel Xeon Platinum 8259CL).", "Our DFT code, HSE06 single point with band energies (24 atoms, 30 k-points, bands at 3 k-points): 61 s on 16 vCPUs (AMD EPYC).", "Our DFT code, r²SCAN single point with band energies (24 atoms, 108 k-points, bands at 4 k-points): 14 s on 4 vCPUs (AMD EPYC).", "Our DFT code, r²SCAN DFPT Γ-point phonons, permittivity and Born charges with their ground state (24 atoms, 40 k-points, further k-points of its own for the field's response): 39 s on 16 vCPUs (AMD EPYC).", "pydefect, finite-size charge corrections, 21 runs: 2 to 5 s each on 4 vCPUs, summing to 57 s.", "Its runs, timed or not, include those on the perfect crystal, and the semilocal search for the defect's structures."]}}